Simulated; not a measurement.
{"formula": "RbKAgI3", "space_group": "P2_1/m", "property": "relaxed structure and formation energy", "method": {"name": "r²SCAN+rVV10", "program": "our DFT code"}, "notes": ["A learned potential took the relaxation's first steps, and DFT finished it. No distortion of lower symmetry was looked for, except any that an order of spins or orbitals brings, so the crystal may be unstable against one.", "The values with spin–orbit coupling rest on a further run, with no atom moved. All the others leave it out. In our tests on six compounds, our DFT code and VASP differed by 0.01 eV per atom on average in the coupling's effect on the formation energy.", "The hull is built from a list of measured and predicted phases of these elements, in the same method. Most of those were relaxed by a learned potential and then loosely by DFT, which in a few left the potential's cell as it was.", "In our tests the cohesive energies of 22 transition metals missed by 0.4 eV per atom on average, and a compound carries its elements' errors in proportion.", "A label such as I1 counts that element's sites, in the structure's order.", "The formation energy is relative to bcc Rb, bcc K, fcc Ag and solid I₂.", "Our list of phases has no other structure of this formula, so none was compared.", "r²SCAN+rVV10 puts Cu's and Ag's filled d levels too high, so such a compound's gap is typically 1 to 2 eV too narrow, and can close.", "With spin–orbit coupling a gap in r²SCAN+rVV10 is usually too narrow, so it needn't be nearer the real one than the gap without."], "values": {"formation_energy_eV_per_atom": -1.209, "energy_above_hull_meV_per_atom": 26, "cohesive_energy_eV_per_atom": 2.76, "band_gap_eV": 2.97, "gap_is_direct": true, "least_direct_gap_eV": 2.97, "density_g_per_cm3": 4.09, "volume_Å3_per_atom": 41.45, "magnetic_order": "none", "formation_energy_with_spin_orbit_eV_per_atom": -1.195, "band_gap_with_spin_orbit_eV": 2.72, "least_direct_gap_with_spin_orbit_eV": 2.72, "dimensions_of_bonding": 3, "is_polar": false, "nearest_neighbours_Å": {"Ag–I": 2.85, "K–I": 3.41, "Rb–I": 3.57}, "neighbours": {"Rb": "7 I at 3.57 to 3.82 Å", "K": "6 I at 3.41 to 3.50 Å [KI₆ octahedron, angles 84 to 96°]", "Ag": "4 I (1 at 2.85, 1 at 2.88 and 2 at 2.92 Å) and 2 Ag at 3.07 Å [AgI₄ tetrahedron, angles 101 to 116°]", "I1": "1 Ag at 2.85 Å, 2 K at 3.48 Å and 3 Rb (2 at 3.68 and 1 at 3.79 Å)", "I2": "3 K (2 at 3.41 and 1 at 3.44 Å) and 2 Rb at 3.57 Å", "I3": "3 Ag (1 at 2.88 and 2 at 2.92 Å), 1 K at 3.50 Å and 2 Rb at 3.82 Å"}, "lowest_mixture_of_other_formulas": [{"formula": "K2AgI3", "space_group": "Pnma", "share_of_atoms": 0.5, "formation_energy_eV_per_atom": -1.221, "structure_is_from": "the Materials Project"}, {"formula": "Rb2AgI3", "space_group": "Pnma", "share_of_atoms": 0.5, "formation_energy_eV_per_atom": -1.249, "structure_is_from": "the Materials Project"}], "energy_above_that_mixture_meV_per_atom": 26}, "structure": {"cell": {"a": 10.352, "b": 4.701, "c": 10.509, "beta": 103.39}, "sites": [["Rb", "2e", 0.1887, 0.25, 0.2271], ["K", "2e", 0.6607, 0.25, 0.1426], ["Ag", "2e", 0.0715, 0.25, 0.5811], ["I", "2e", 0.0913, 0.25, 0.8561], ["I", "2e", 0.5614, 0.25, 0.8072], ["I", "2e", 0.7877, 0.25, 0.4817]], "relaxed_in": "r²SCAN+rVV10", "before_relaxation": {"source": "a calculated one from the Alexandria database", "space_group": "P2_1/m", "cell": {"a": 10.629, "b": 4.818, "c": 11.02, "beta": 101.71}, "sites": [["Rb", "2e", 0.1811, 0.25, 0.2142], ["K", "2e", 0.6546, 0.25, 0.1531], ["Ag", "2e", 0.0747, 0.25, 0.5839], ["I", "2e", 0.0953, 0.25, 0.8464], ["I", "2e", 0.5775, 0.25, 0.8279], ["I", "2e", 0.798, 0.25, 0.4866]]}}, "notes_on_the_results": {"notes": ["Through its 4 I, Ag shares edges with 2 Ag, and corners with 2 Ag (Ag–I–Ag 107°). That count leaves out Rb and K.", "No moments survive from a start with parallel spins.", "The band gap is direct, at Γ."], "on_the_method": {"known_error": "On compounds with a large volume per atom in our tests, it missed measured formation enthalpies by 0.06 eV per atom and volumes by 1.7% on average. Its competing phases and elements may have used any of our builds. Put on one zero, their energies agreed within 0.13 meV per atom in nine of ten, but about one magnetic run in fifty ended in another state."}}, "run_times": {"relaxation_and_ground_state": ["The learned potential PET-MAD, first guess at the structure, which DFT may not use (12 atoms): 10 s on 4 vCPUs (AMD EPYC).", "Our DFT code, r²SCAN+rVV10 single point, 2 runs (12 atoms): 16 s (12 k-points) and 30 s (24 k-points, spin-polarised) on 4 vCPUs (Intel Xeon).", "Our DFT code, r²SCAN+rVV10 relaxation, 2 runs (12 atoms): 9 s (24 k-points, 7 steps) and 14 s (72 k-points, 2 steps) on 16 vCPUs.", "Our DFT code, r²SCAN+rVV10 single point with band energies (12 atoms, 24 k-points, bands at 60 k-points): 15 s on 16 vCPUs (Intel Xeon).", "Our DFT code, r²SCAN+rVV10 single point with band energies (12 atoms, 24 k-points, bands at 5 k-points): 21 s on 4 vCPUs (Intel Xeon).", "Our DFT code, r²SCAN+rVV10+SOC single point with band energies, 2 runs (12 atoms, 12 k-points): 23 s (bands at 10 k-points) and 27 s (with a search for the band edges over many further k-points) on 16 vCPUs (Intel Xeon).", "Together these used 29 vCPU-minutes."]}}